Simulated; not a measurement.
{"property": "how strain changes a point defect's energies", "host": "fcc Ag", "formula": "Ag", "defect": "vanadium on a site of Ag", "symbol": "V_Ag", "method": "Plane-wave PAW DFT, in a supercell of 108 sites with 6×6×6 k-points, Methfessel–Paxton smearing of 0.2 eV and the defect's own symmetry, at 0 K and without vibrations, dispersion or spin–orbit coupling. It started on that site and was rattled and relaxed, and no other site was searched. PBEsol relaxed the atoms to 0.005 eV/Å without strain, and to 0.01 at each strain of the series. r²SCAN and RPBE each moved the atoms again, without strain. Each method has its own lattice and elastic constants, and its cutoff's middle is 390 eV in PBEsol, 450 eV in r²SCAN and 390 eV in RPBE. Each relaxed cell was searched for lower electronic states of that symmetry. A strained one starts from the unstrained structure and magnetic order, so another form may come lower under strain. Dipoles come from the stress less the perfect supercell's, averaged over the defect's own symmetry.", "known_error": "On about 4×4×4 k-points the main method (PBEsol, or RPBE in Fe, Co and Ni) missed 63 measured volumes of solutes and vacancies in elemental metals by just over 25% of their mean size on average, with every clear sign right, which narrowly fails a mark that was set beforehand. It was worst in iron and for both vacancies that were checked, whose contractions came out about twice the measured ones. No compound was checked. The series' departures from straight lines depend on the k-mesh, and are unsure.", "definitions": "Strain and stress are positive in tension. The conventional cell's a lies along x and its b in the plane of x and y, and tensors are listed as xx, yy, zz, yz, xz and xy. The elastic dipole is minus the formation energy's slope in the strain, with the atoms' chemical potentials fixed. The relaxation volume is that energy's slope in the pressure, where 1 Å³ is 6.24 meV/GPa. It's the crystal's change of volume at a fixed number of sites. An atom's listed neighbours are only its nearest, and may leave out bonds that are over about a tenth longer. Under biaxial strain the crystal is a film on the named plane with a free face, and under uniaxial stress a bar along the named direction with free sides, both by linear elasticity.", "notes": ["In this host even 6×6×6 k-points leave a solute's relaxation volume somewhat uncertain. "], "host_crystal": {"space_group": "Fm-3m", "a_b_c_Å": {"PBEsol": [4.054, 4.054, 4.054], "r²SCAN": [4.105, 4.105, 4.105], "RPBE": [4.211, 4.211, 4.211]}, "volume_per_atom_Å3": {"PBEsol": 16.65, "r²SCAN": 17.29, "RPBE": 18.67}, "bulk_modulus_GPa": {"PBEsol": 119, "r²SCAN": 103, "RPBE": 74}, "elastic_constants_in_PBEsol_GPa": {"C11": 144, "C12": 106, "C44": 53}}, "structure_in_PBEsol": {"point_group_within_0.04_Å": "m-3m", "in_words": "One V has 12 Ag at 2.85 Å, and lies on a site of Ag, which in the perfect crystal has 12 neighbours at a mean 2.87 Å. The largest moments, in μB, are 2.58 on V.", "nearest_atoms_Å": ["V 0.00 0.00 0.00", "Ag 0.00 -2.02 2.02", "Ag -2.02 2.02 0.00", "Ag -2.02 0.00 2.02", "Ag 0.00 2.02 2.02", "Ag 2.02 -2.02 0.00", "Ag -2.02 0.00 -2.02", "Ag 0.00 2.02 -2.02", "Ag 2.02 2.02 0.00", "Ag 2.02 0.00 -2.02", "Ag -2.02 -2.02 0.00", "Ag 2.02 0.00 2.02", "Ag 0.00 -2.02 -2.02"]}, "change_in_the_cell's_moment_μB": {"PBEsol": 3.4, "r²SCAN": 3.6, "RPBE": 3.5}, "guest's_moment_μB": {"PBEsol": 2.6, "r²SCAN": 2.9, "RPBE": 2.9}, "Bader_charges_and_volumes_in_PBEsol": "V +0.94 e and 12.4 Å³", "elastic_dipole_eV": {"PBEsol": [-0.6, -0.6, -0.6, 0.0, 0.0, 0.0], "r²SCAN": [-0.5, -0.5, -0.5, 0.0, 0.0, 0.0], "RPBE": [-0.8, -0.8, -0.8, 0.0, 0.0, 0.0]}, "relaxation_volume_Å3": {"PBEsol": -0.8, "r²SCAN": -0.8, "RPBE": -1.8}, "slopes_of_the_formation_energy": {"meV_per_%_of_biaxial_strain": {"(1 1 1)": {"PBEsol": 7, "r²SCAN": 6, "RPBE": 10}}, "meV_per_%_of_strain_under_uniaxial_stress": {"[1 0 0]": {"PBEsol": 1, "r²SCAN": 1, "RPBE": 1}}}, "agreement_of_the_methods": "Each of the defect's volumes and slopes has 3 methods. Of the 2 that aren't close to zero, they agree on every sign, and their range is a median 50% of the largest size.", "series_in_PBEsol": {"hydrostatic_pressure": {"volume_change_%": [-1.5, 0.0, 1.5], "pressure_GPa": [1.87, 0.0, -1.7], "defect": {"change_in_formation_energy_meV": [-10, 0, 9], "mean_distance_from_V_to_its_12_nearest_Ag_Å": [2.836, 2.851, 2.865]}}, "biaxial_strain_on_(1 1 1)": {"strain_%": [-2.0, -1.0, 0.0, 1.0, 2.0], "stress_GPa": [-4.72, -2.18, 0.0, 1.84, 3.35], "volume_change_per_unit_strain": 1.12, "defect": {"change_in_formation_energy_meV": [-7, -3, 0, 12, 28], "mean_distance_from_V_to_its_12_nearest_Ag_Å": [2.83, 2.84, 2.851, 2.861, 2.872]}}, "uniaxial_stress_along_[1 0 0]": {"strain_%": [-1.0, 0.0, 1.0], "stress_GPa": [-0.51, 0.0, 0.56], "volume_change_per_unit_strain": 0.15, "defect": {"change_in_formation_energy_meV": [-1, 0, 0], "mean_distance_from_V_to_its_12_nearest_Ag_Å": [2.849, 2.851, 2.852]}}}, "run_times": ["PBEsol relaxation, in the DFT code (108 atoms): 87 s on 32 vCPUs (AMD EPYC).", "PBEsol relaxation and search for lower states of the perfect supercell, in the DFT code (108 atoms): 148 s on 16 vCPUs (AMD EPYC).", "PBEsol relaxation and search for lower states, in the DFT code (108 atoms): 141 s on 32 vCPUs (AMD EPYC).", "PBEsol relaxations and searches for lower states under strain of the perfect supercell, in the DFT code, 2 runs (108 atoms): 435 to 941 s each on 16 vCPUs (AMD EPYC).", "PBEsol relaxations and searches for lower states under strain, in the DFT code, 3 runs (108 atoms): 595 to 1,689 s each on 32 vCPUs (AMD EPYC, AMD EPYC 9755, Intel Xeon).", "PBEsol relaxations and searches for lower states under strain of the perfect supercell, in the DFT code, in which at least one calculation stopped for want of memory (108 atoms): 2,046 s on 16 vCPUs (AMD EPYC).", "PBEsol relaxations and searches for lower states under strain of the perfect supercell, in the DFT code (108 atoms): 1,536 s on 32 vCPUs (Intel Xeon).", "r²SCAN relaxation and search for lower states of the perfect supercell, in the DFT code (108 atoms): 431 s on 16 vCPUs (AMD EPYC).", "r²SCAN relaxation and search for lower states, in the DFT code (108 atoms): 2,318 s on 32 vCPUs (Intel Xeon).", "RPBE relaxation and search for lower states of the perfect supercell, in the DFT code (108 atoms): 187 s on 16 vCPUs (AMD EPYC).", "RPBE relaxation and search for lower states, in the DFT code (108 atoms): 189 s on 32 vCPUs (Intel Xeon)."]}